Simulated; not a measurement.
{"formula": "Tl2ZnGeCl6", "space_group": "R-3", "property": "refractive index and optical absorption", "method": {"name": "r²SCAN+rVV10 by independent particles, moved to HSE06's gap, without excitons, local fields, phonons or spin–orbit coupling", "program": "dft", "known_error": "In our tests on 54 crystals with direct gaps over 1.2 eV, it missed the refractive index measured below the gap by 3% on average, while Abbe numbers were about a quarter too high, and absorption near the edge was often only half the measured."}, "notes": ["The onsets share the error of HSE06's gap. In our tests on 150 semiconductors to which it gave 1 to 4 eV, HSE06 missed the measured gap by 0.3 eV on average, and was up to about 1 eV too narrow in ionic ones.", "In our tests on five halides of Tl or Pb, HSE06's gap with the coupling was 0.4 to 1.0 eV narrower than the measured one.", "Coordinates of k are in the reciprocal axes of the conventional cell.", "The remaining notes are on the crystal's structure and ground state.", "Without spin–orbit coupling, the gap in r²SCAN+rVV10 of a halide of Tl or Pb is typically about 10% too narrow."], "structure": {"cell": {"a": 7.131, "c": 17.129}, "sites": [["Tl", "6c", 0, 0, 0.2485], ["Zn", "3a", 0, 0, 0], ["Ge", "3b", 0, 0, 0.5], ["Cl", "18f", 0.013, 0.4598, 0.748]], "relaxed_in": "r²SCAN+rVV10", "starting_structure": "a calculated one from the Alexandria database"}, "values": {"refractive_index_at_long_wavelengths": 2.16, "electronic_permittivity": 4.67, "refractive_index_at_589_nm": 2.26, "refractive_index_at_589_nm_by_polarisation": {"across c": 2.27, "along c": 2.24}, "birefringence_at_long_wavelengths": 0.024, "birefringence_at_589_nm": 0.028, "abbe_number": 15, "onset_of_direct_absorption_at_1_per_μm_eV": 3.57, "onset_above_band_gap_eV": 0.67, "onset_of_direct_absorption_at_10_per_μm_eV": 3.61, "direct_absorption_at_589_nm_per_μm": 0, "efficiency_of_an_ideal_solar_cell_0.5_μm_thick_by_direct_absorption_percent": 0.8}, "ground_state": {"method": "r²SCAN+rVV10", "program": "dft", "energy_above_hull_meV_per_atom": 45, "magnetic_order": "none"}, "notes_on_the_results": {"notes": ["Every transition is moved up by 0.62 eV, which makes the least direct gap 3.57 eV, as in HSE06. The band gap in HSE06 is 2.90 eV, and without phonons nothing is absorbed between the two.", "The transition across r²SCAN+rVV10's least direct gap, at the zone-boundary point k = (0.5, 0, 0.5), is allowed: its Kane energy 2|p|²/m is 2.23 eV, as a mean over polarisations (3.0 across c and 0.71 along c).", "Up to 11 eV, the mean ε₂, smoothed by 0.1 eV, has peaks of 3.7 at 3.9 eV, 8.9 at 7.0 eV and 2.1 at 9.4 eV.", "Sunlight (AM1.5G) offers 2.4 mA/cm² above the band gap of 2.90 eV, of which a film 500 nm thick on a mirror, with no reflection at its front, absorbs 0.3 by direct transitions. With only the radiative loss of a perfect absorber with that gap, a film's efficiency would be 0.8%. With so indirect a gap a real film also absorbs with a phonon's help, as silicon does, and could be far more efficient.", "The remaining notes are on the crystal's structure and ground state.", "The crystal's relaxation began in space group R3 with 10 atoms in the primitive cell, and ended within 0.03 Å of the higher symmetry of space group R-3."]}, "run_times": {"this_property": ["HSE06 single point with band energies (10 atoms, 50 k-points, bands at 2 k-points): 19 s on 16 vCPUs (Intel Xeon).", "r²SCAN+rVV10 single point with independent-particle optics (10 atoms, 4×4×4 k-mesh, 94 bands, k·p interpolation between the k-points): 45 s on 4 vCPUs (Intel Xeon).", "r²SCAN+rVV10 single point with independent-particle optics (10 atoms, 4×4×4 k-mesh, 1 k-point for the optics, 21 empty bands): 32 s on 4 vCPUs (Intel Xeon).", "Together these used 10 vCPU-minutes."]}}